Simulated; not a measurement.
{"film": "NiAl", "face": "NiAl(100)", "precursor": "Ni(CH2CHCH2)Cp", "co_reactants": ["Al(N(CH3)2)3", "H2"], "abbreviations": {"CpH": "cyclopentadiene, C5H6", "Cp": "cyclopentadienyl, C5H5"}, "about": "A calculated cycle of thermal atomic layer deposition (ALD), in growth on one face of the film itself, so it says nothing of nucleation on another material. Its values are calculated, and use a measurement only where they say so. The precursor and the process may never have been tried, and volatility wasn't calculated. * marks an adsorbed species, (g) a gas and (s) a solid. Formulas show which atoms are joined, and no multiple bonds.", "caveat": "In rev-vdW-DF2's tests of this slab with Cl, CO and an adatom, a finer k-mesh than the energies' moved an energy of adsorption by up to 0.02 eV (1.4%), a wider cell (where the site was the same) by 0.007 eV (0.4%), and more held layers by 0.03 eV (1.9%), where the percentages are of those energies' mean size.", "series": ["Thermal ALD on NiAl(100) with Al(N(CH3)2)3 and then H2, in which the metal's precursor changes", "Thermal ALD on NiAl(100) from Ni(CH2CHCH2)Cp, in which the co-reactant changes", "Thermal ALD from Ni(CH2CHCH2)Cp and Al(N(CH3)2)3 and then H2, in which the film or its face changes"], "conditions": "Ni(CH2CHCH2)Cp at 10 Pa for 2 s, then Al(N(CH3)2)3 at 100 Pa for 10 s, then H2 at 100 Pa for 10 s, each followed by 5 s in vacuum. Single Al(N(CH3)2)3 units are in equilibrium with larger molecules, which are taken to land as such units with no barrier.", "method": {"slab": "The slab was cut from the crystal at rev-vdW-DF2's lattice (a = 2.881 Å), and is 8.6 Å thick, with its lowest 57% of atoms held and Al outermost. In rev-vdW-DF2 its surface energy is 26% above that of the lowest face that was tried, (110), at chemical potentials midway between those of the film's equilibria with its two neighbouring solids.", "dft": "Plane-wave PAW DFT in our DFT code. Each adsorbed fragment and each step was calculated alone on a slab about 11 to 14 Å wide. Learned potentials proposed poses and paths, and rev-vdW-DF2 gave the structures and the adsorbates' harmonic vibrations. r²SCAN+rVV10, optB88-vdW and RPBE are single points on those. optB88-vdW is close kin to rev-vdW-DF2, so their agreement shows little. RPBE has no dispersion, and can leave a molecule unbound on those structures, which acts as a false barrier to its landing, so its kinetics means little for bulky precursors.", "network": "The steps were listed by rule: the loss of each ligand, the scissions of small fragments, chosen transfers of H and of ligands, and the ways to volatile products. A step outside that list may be faster. A metal complex or silane that any of our cycles doses is taken only in the pose in which it lands, even where a step makes it on the face. Some have a form that is lower by 0.2 to about 2 eV, so such a step can be far too slow. A larger ligand breaks down only by the one or two routes that a rough search with the learned potential PET-MAD found easiest, and takes H in one order. That choice matters: for one Ru precursor, adding other cycles' carbon fragments cut the growth 7 to 600 times, and the precursor's own deposition thousands of times. The co-reactant by itself runs on all this cycle's steps, which depend on the precursor's ligands, so its own deposit, and whether growth counts as self-limited, can differ greatly between cycles on one face.", "rates": "Harmonic transition-state theory, on the adsorbates' own modes less a saddle's lowest, with those under 50 cm⁻¹ raised to that, and ideal gases with their full entropy. There's no tunnelling, and equivalent paths count once. Diffusion and a molecule's landing in its adsorbed state are assumed to have no barrier. An atom joins or leaves a solid, with no barrier, as a bare adatom. On a flat face a lone one usually lies well above the solid, so the last ligand may leave more easily at a real step or island. A metal atom can also do so with one of the face's O, as at a kink, and in a further run with one halogen. Either can give etching, which may or may not be real. Where DFT's layers of a compound film's own elements, or of Al or Zn, gather into islands, atoms also pass straight between those and the solids, which can speed etching as well as growth, though a step's values are a lone adatom's. Other atoms first have to leave theirs.", "simulation": "Our own mean-field rate equations, with 15 sites a nm² and nothing fitted to measurements, ran from the clean face for up to 100 cycles. Residues can go on building up for thousands, so even a growth that isn't marked as still changing may later fall, or stop. By-products never return, one with a metal, Si or B but no C or H leaves no faster than its vapour pressure in that functional allows (where it isn't also a reactant, and the calculated solids and 100 Pa of O2 can make it up; RPBE's is often many powers of ten above the others', and can give false etching), and the face keeps its structure. In a cycle, residues stay on top and block the face, and a solid that their chemical potentials favour is only noted. The precursor was also run by itself, on the steps that all its cycles on this face share, and once more with its metal's carbides, nitrides, oxides and phosphides free to grow and one atomic layer of the film within reach. Any carbon of its own can also become graphite, with no barrier, in a third such run, and in no other. In those three its own O, and its N except on a nitride, are crowded as its other fragments are. No other solid has a surface of its own, so the model can miss the growth of an oxide that ends a real window. The cycles ended sooner only where they repeated exactly, or were very slow to integrate. Any others are marked as still changing if their deposit varied by over 5% plus 0.005 atoms a nm² in the last 30, unless they swing. A swing's mean can depend on the time steps. The metal and each calculated compound of the film's two elements can grow, with no barrier to nucleation or to mixing, though a bare metal atom reaches a compound only through its pure solid, and one atomic layer of the earlier film can react in each cycle, or in the whole of a reactant's run by itself. Many windows rest on that depth. Bare foreign adatoms that are under 1e-20 a site name no solid, unless the face also holds islands of them, or bare carbon chains.", "crowding": "A fragment's binding weakens as in DFT's layers of it, or of one with the same two or more atoms other than H, and steeply beyond the densest, which a small cell can make too sharp for a large ligand. Any other, and NH3, is raised by the layer's spreading pressure times its van der Waals footprint, and if it's volatile by at most its binding. Any attraction in DFT's layers is left out, unless single atoms gather into islands. A gas with a calculated vapour pressure counts as volatile above 1e-4 Pa, a sharp switch that can itself start or stop the growth. Only this cycle's own layers lend their curves, so another cycle on this face may crowd the same fragment differently. A molecule that may lie on top of the layer takes almost no room, so one that evaporates slowly can pile up past a layer. A metal complex's saddle is raised as its reactants are, and any other by the mean of its two sides. There are no hydrogen bonds between unlike species, so NH3 and H2O are hindered too much. In 5678 of our rev-vdW-DF2 calculations of a fragment or a saddle in a layer of another, made after this rule was chosen, the mean rise was 0.52 eV, and 0.80 eV by this rule, whose mean error was 0.50 eV (77% of the rises' mean size). 40% of those layers were of O, CO, Cl or F, and 75% on pure metals. A full layer can jam, since a step's products need their whole size in it, which can give a false lack of growth. Growth can be very sensitive to those sizes: making one residue 7% smaller cut one cycle's a hundredfold, and giving fragments that differ only in H their own sizes, in place of one, moved some onsets by over 200 K, in several functionals alike. The model also assumes that H crowds only H, that bare metal atoms crowd only each other, that a co-reactant's own O, N, halogen, Si, B, Al or Zn species crowd only each other (but for O beside a halide or oxide precursor), and that all the rest crowd each other. In DFT's layers those groups do crowd each other. The assumption stands in for a real layer's defects and for reactions on top of it, so the groups' amounts can add up to more than a real face holds. One further run has a single group. Where a layer was calculated in two cells, and its lone fragment binds more strongly in the wider one than in the narrower, that gain is left out, as is any smaller repulsion."}, "checks_against_measurements": ["This model missed our pass mark against published processes (70% of each outcome right, and temperatures within 50 K, better than guessing their median and 75% in order). So did an earlier version, whose cases guided its changes. It ran at its own doses, on flat faces, and is fitted to no case, but wasn't built blind to any. Growth counted, self-limited or not, at any temperature that the paper tried, unless one foreign solid stayed favoured. The figures are rev-vdW-DF2's. Its new cases are too few for a pass. Of 6 processes that grew the metal, it grew it in 3, but all of those are just old cases with one more dose. In 6 that grew an oxide or a nitride, it grew no metal, but nothing else either. For 7 precursors, its temperatures of decomposition were a mean 219 K from the published ones (42% of the absolute temperature; +162 K with its sign), or 120 K (23%; +40 K) if their carbon can become graphite, against 85 K for guessing their median. Many of the published ones are only upper bounds, and one is disputed. On the old cases, which are no test of the changes, it grew the metal in 19 of the 24 that did (RPBE in 4, and rev-vdW-DF2 in 2 if every adsorbate crowds every other), and wrongly in 3 of the 11 that didn't. It was off by 78 K (16%; +58 K) in 18 lowest reported temperatures of growth, against 47 K for guessing, and by 267 K (50%; +255 K) in 8 of decomposition, or 126 K (24%; +37 K) with graphite, against 86 K. Temperatures outside 50 to 650 °C count as those ends, and without graphite 9 of the 15 precursors didn't decompose below 650 °C. Most of the processes that grew the metal burn the ligands of Ru, Rh or Ir, and none confirms the model's growth from a chloride, or of a silicide or an aluminide.", "The model also missed our pass mark on published processes for Co, Cu, Ni, Pt, W and four nitrides, with no silicide or aluminide among them. They were listed beforehand, but the model was then changed after runs on closely related cycles, and a few weren't calculated. In rev-vdW-DF2 it grew the metal in 13 of 15 that did (7 if every adsorbate crowds every other, and 4 in RPBE), though two of those were only a Cu precursor's own decomposition. The count stayed at 13 until more of nitrogen's steps were added, which made it 14, but that came after these results had been seen, so the gain is no test. It grew the metal in just 2 of 12 more that had been set aside as poorer tests. It grew a conducting nitride in 2 of 10 that did, and only from 450 °C. Of 28 that gave an oxide, another nitride or nothing, it wrongly grew the conductor in 11 (4 with that crowding), and nothing in 14. With O₂ or O₃ as the only co-reactant, all 12 processes of Co, Cu, Ni and W really gave oxides, but it gave the metal in 7. It was off by a mean 122 K (23% of the absolute temperature; +89 K with its sign) in 11 lowest reported temperatures of growth, most of all on the nitrides, against 79 K for guessing their median. In 11 temperatures of decomposition, many only bounds and none on Cu or Ni, it was off by 264 K (51%; +264 K), or 135 K (26%; +84 K) with graphite, against 66 K. Those figures count as 650 °C the 2 that didn't grow below that, and the 7 that didn't decompose (1 with graphite).", "Against the tabulated enthalpies of 26 whole reactions of 12 precursors (halides, carbonyls and RuO₄), for each molecule of precursor, the mean absolute error was 1.57 eV (47% of the mean size) in rev-vdW-DF2, 1.59 (47%) in r²SCAN+rVV10, 1.94 (57%) in optB88-vdW and 1.76 (52%) in RPBE. Every one was too far uphill in every method, so the methods' spread doesn't show this error. VASP repeated three of them in all but RPBE, and was a further 0.05 to 0.36 eV uphill (2% to 13% of the error). In rev-vdW-DF2, 93 differences between them of over 0.3 eV (5.1 on average) were 15% off, and 95% had the right sign. So rev-vdW-DF2 missed our pass mark (0.5 eV and 15%). For 3 that burn two precursors' ligands, the mean absolute error was 5.53 eV (8.9% of the mean size) in rev-vdW-DF2, 4.46 (7.1%) in r²SCAN+rVV10, 5.67 (9.1%) in optB88-vdW and 4.88 (7.8%) in RPBE. So rev-vdW-DF2 missed our pass mark (the same).", "Against 15 barriers of small molecules on Ru, Rh, Ir and NiAl, derived from measurements (three are those of functionals that match molecular beams, one of them RPBE), the mean absolute error was 0.41 eV (46% of the mean size) in rev-vdW-DF2, 0.50 (55%) in r²SCAN+rVV10, 0.35 (39%) in optB88-vdW and 0.16 (18%) in RPBE. On average rev-vdW-DF2 put the 7 from the gas 0.56 eV (77%) too low, the 5 splittings on the surface 0.29 eV (31%) too low and the 3 recombinations 0.28 eV (22%) too high. In rev-vdW-DF2, 29 differences between them of over 0.2 eV (0.87 on average) were 58% off, and 86% had the right sign. So rev-vdW-DF2 missed our pass mark (0.2 eV and 25%, with differences under 50% off and 85% right in sign). RPBE met it. Trends between faces are barely tested. No measured case had a halogen, a precursor or a large ligand, or was on Mo or a silicide.", "Against 9 binding energies of H, O and small molecules on Ru, Rh and Ir, derived from measurements, the mean absolute error was 0.33 eV (29% of the mean size) in rev-vdW-DF2, 0.49 (43%) in r²SCAN+rVV10, 0.33 (29%) in optB88-vdW and 0.29 (25%) in RPBE. In rev-vdW-DF2, all of them were too strong. RPBE's error is mostly that of NH₃ and two alkanes, which it binds too weakly or not at all. In rev-vdW-DF2, 7 differences between them of over 0.2 eV (0.61 on average) were 25% off, and 100% had the right sign. So rev-vdW-DF2 missed our pass mark (0.2 eV and 25%, with differences under 50% off and 85% right in sign). Trends between faces are barely tested. No measured case had a halogen, a precursor or a large ligand, or was on Mo or a compound."], "this_network": {"fragments": 83, "steps": {"with a saddle": 126, "with no saddle on their lowest proposed path": 4, "with an estimated top": 2}, "layers": 17}, "how_steps_are_given": "Each functional's list is the reaction energy and the barrier (electronic, in eV), and log10 of the rate constant per second at 200, 300 and 400 °C. All are for the bare face, and count from reactants that lie apart, so crowding changes them. A rate is the constant times each reactant's coverage, and a landing's is for one site at its dose's pressure. The bonds and the prefactor are rev-vdW-DF2's, and the prefactor goes with the electronic barrier at 300 °C. The lists of fastest steps rank only scissions, chosen transfers and desorption, and not additions or most other reverse steps, which may be faster.", "cycle": {"simulation": "rev-vdW-DF2's at 300 °C", "outcome": "self-limited growth, with solid C favoured", "its last cycle's balance for each Ni atom, to two figures, without traces but with side reactions, which an endless supply of gas can make huge": "2 [Al(N(CH3)2)3]2(g) + Ni(CH2CHCH2)Cp(g) → 0.98 NiAl(s) + 0.88 Al(N(CH3)2)2Cp(g) + Al(CH2CHCH2)(N(CH3)2)2(g) + 0.88 Al(N(CH3)2)3(g) + 0.12 AlCp(g) + 0.11 HN(CH3)2(g) + 5.2 CH3NCH2(g) + 2.5 H2(g)", "doubt": "For its gases to leave at 300 °C, the model's crowding has to weaken their binding: Al(CH2CHCH2)(N(CH3)2)2's by at least 1.3 eV, Al(N(CH3)2)2Cp's by at least 1.6 eV and Al(N(CH3)2)3's by at least 1.0 eV. On a real face they may stay, or react in another way.", "route": "One closed route along that cycle's net flows, for one unit of NiAl. Others run beside it, so its net reaction needn't be the balance. On balance this route takes up no H2.", "net": {"reaction": "3/2 [Al(N(CH3)2)3]2(g) + Ni(CH2CHCH2)Cp(g) → NiAl(s) + Al(N(CH3)2)2Cp(g) + Al(CH2CHCH2)(N(CH3)2)2(g) + 5 CH3NCH2(g) + 5/2 H2(g)", "electronic energy, and free energy at 200, 300 and 400 °C with each gas at 1 bar, in eV": {"rev-vdW-DF2": [8.23, 1.66, 0.49, -0.68], "r²SCAN+rVV10": [9.23, 2.65, 1.49, 0.31], "optB88-vdW": [8.55, 1.97, 0.81, -0.37], "RPBE": [5.52, -1.05, -2.22, -3.39]}, "agreement": "The functionals disagree on the sign at 300 °C, where they differ by up to 3.71 eV, or 296% of its mean size.", "by_other_methods": {"about": "Enthalpy at 298 K, partly from measurement. The gases and the solid's free atoms are in each method, in Gaussians, with rev-vdW-DF2's vibrations. The atoms condense by their elements' measured enthalpies of sublimation (CRC Handbook, 2000), and a compound forms from its elements in rev-vdW-DF2. It has no spin–orbit coupling, whose lowering of a heavy atom would put deposition further downhill. No rate or simulation uses it. Against the tabulated enthalpies of 12 reductions of gaseous halides and oxides by H₂, the mean absolute error was 0.46 eV (20% of the mean size) in ωB97M-V, 0.55 (23%) in ωB97M(2) and 0.35 (15%) in CCSD(T). So ωB97M-V missed our pass mark (0.5 eV and 15%). On the 26 reactions by which the slabs' methods were checked, the mean absolute error was 0.72 eV (21% of the mean size) in ωB97M-V, 0.85 (25%) in ωB97M(2) and 0.32 (9.4%) in CCSD(T). On the 3 that burn ligands, the mean absolute error was 1.68 eV (2.7% of the mean size) in ωB97M-V, 1.68 (2.7%) in ωB97M(2) and 0.32 (2.1%) in CCSD(T) (on the 1 that gave a value). No scored case had Rh or Ir. The double hybrid ωB97M(2) can break down on Ni and Co complexes: it gives 4.0 eV for Ni(CO)4 → Ni + 4 CO, over twice CCSD(T)'s 1.9. No scored case had Co.", "enthalpy_at_25_°C_eV": {"ωB97M-V": 7.64, "ωB97M(2)": 9.54}}}, "doses": [{"dose": "Ni(CH2CHCH2)Cp", "sum": "2/3 NiAl(s) + 4/3 Al(N(CH3)2)3* + Ni(CH2CHCH2)Cp(g) → Al(N(CH3)2)2(Cp)* + Al(CH2CHCH2)(N(CH3)2)2* + 5/3 Ni*", "steps": [{"step": "Al(N(CH3)2)3* → Al(N(CH3)2)2* + N(CH3)2*", "times": "4/3", "rev-vdW-DF2": [-0.37, 0.66, 6.6, 7.8, 8.6], "r²SCAN+rVV10": [-0.41, 0.74, 5.7, 7.1, 8.0], "optB88-vdW": [-0.26, 0.66, 6.6, 7.8, 8.6], "RPBE": [-0.29, 0.54, 7.8, 8.8, 9.5], "bonds_at_the_saddle": "Al–N 3.28 Å", "log10_prefactor": 13.6}, {"step": "Ni(CH2CHCH2)Cp(g) → Ni(CH2CHCH2)(Cp)*", "rev-vdW-DF2": [-3.69, 0.0, 3.8, 3.8, 3.7], "r²SCAN+rVV10": [-3.88, 0.0, 3.8, 3.8, 3.7], "optB88-vdW": [-3.78, 0.0, 3.8, 3.8, 3.7], "RPBE": [-1.91, 0.0, 3.8, 3.8, 3.7]}, {"step": "Ni(CH2CHCH2)(Cp)* → Ni(Cp)* + CH2CHCH2*", "rev-vdW-DF2": [-1.28, 0.13, 11.3, 11.5, 11.6], "r²SCAN+rVV10": [-1.33, 0.15, 11.1, 11.3, 11.5], "optB88-vdW": [-1.28, 0.11, 11.5, 11.7, 11.8], "RPBE": [-1.71, 0.19, 10.7, 11.0, 11.2], "bonds_at_the_saddle": "Ni–C 3.27 Å", "log10_prefactor": 12.6}, {"step": "Al(N(CH3)2)2* + CH2CHCH2* → Al(CH2CHCH2)(N(CH3)2)2*", "rev-vdW-DF2": [0.52, 0.97, 2.0, 3.8, 5.1], "r²SCAN+rVV10": [0.49, 0.88, 2.9, 4.5, 5.7], "optB88-vdW": [0.47, 0.98, 1.9, 3.7, 5.0], "RPBE": [0.72, 1.2, -0.5, 1.8, 3.3], "bonds_at_the_saddle": "Al–C 2.80 Å", "log10_prefactor": 12.3}, {"step": "Ni(Cp)* → Ni* + (Cp)*", "rev-vdW-DF2": [-0.01, 1.02, 2.1, 3.9, 5.2], "r²SCAN+rVV10": [0.29, 1.28, -0.7, 1.6, 3.2], "optB88-vdW": [-0.15, 0.91, 3.3, 4.9, 6.0], "RPBE": [0.19, 1.13, 1.0, 3.0, 4.4], "bonds_at_the_saddle": "Ni–C 2.11 Å", "log10_prefactor": 12.9}, {"step": "Al(N(CH3)2)2* + (Cp)* → Al(N(CH3)2)2(Cp)*", "times": "1/3", "rev-vdW-DF2": [0.37, 1.48, -0.9, 1.7, 3.6], "r²SCAN+rVV10": [0.4, 1.6, -2.2, 0.6, 2.6], "optB88-vdW": [0.3, 1.41, -0.3, 2.2, 4.0], "RPBE": [0.73, 1.42, -0.4, 2.2, 4.0], "bonds_at_the_saddle": "Al–C 2.49 Å", "log10_prefactor": 14.7}, {"step": "Al(N(CH3)2)(Cp)* + N(CH3)2* → Al(N(CH3)2)2(Cp)*", "times": "2/3", "rev-vdW-DF2": [0.15, 0.99, 2.1, 4.0, 5.3], "r²SCAN+rVV10": [0.11, 0.98, 2.2, 4.0, 5.3], "optB88-vdW": [0.13, 0.99, 2.1, 4.0, 5.2], "RPBE": [0.26, 1.01, 1.9, 3.8, 5.1], "bonds_at_the_saddle": "Al–N 2.99 Å", "log10_prefactor": 12.6}, {"step": "Al(Cp)* + N(CH3)2* → Al(N(CH3)2)(Cp)*", "times": "2/3", "rev-vdW-DF2": [-0.15, 0.92, 2.9, 4.6, 5.8], "r²SCAN+rVV10": [-0.23, 0.9, 3.2, 4.9, 6.0], "optB88-vdW": [-0.17, 0.94, 2.8, 4.5, 5.8], "RPBE": [0.01, 1.09, 1.2, 3.2, 4.6], "bonds_at_the_saddle": "Al–N 3.07 Å", "log10_prefactor": 12.8}, {"step": "Al* + (Cp)* → Al(Cp)*", "times": "2/3", "rev-vdW-DF2": [0.95, 1.54, -3.4, -0.5, 1.5], "r²SCAN+rVV10": [1.11, 1.71, -5.2, -2.1, 0.2], "optB88-vdW": [0.94, 1.53, -3.3, -0.5, 1.5], "RPBE": [1.07, 1.58, -3.8, -0.9, 1.2], "bonds_at_the_saddle": "Al–C 2.66 Å", "log10_prefactor": 13.0}, {"step": "1/3 Ni2Al3(s) → 2/3 Ni(s) + Al*", "reaction_energy_eV": {"rev-vdW-DF2": 0.52, "r²SCAN+rVV10": 0.55, "optB88-vdW": 0.47, "RPBE": 0.51}}, {"step": "Ni(s) → Ni*", "times": "2/3", "reaction_energy_eV": {"rev-vdW-DF2": -0.21, "r²SCAN+rVV10": 0.05, "optB88-vdW": -0.28, "RPBE": -0.38}}, {"step": "2 NiAl(s) + Al* → Ni2Al3(s)", "times": "1/3", "reaction_energy_eV": {"rev-vdW-DF2": 0.03, "r²SCAN+rVV10": 0.02, "optB88-vdW": 0.0, "RPBE": 0.05}}]}, {"dose": "Al(N(CH3)2)3", "sum": "Al(N(CH3)2)2(Cp)* + 3/2 [Al(N(CH3)2)3]2(g) + Al(CH2CHCH2)(N(CH3)2)2* + 5/3 Ni* → 5/3 NiAl(s) + Al(N(CH3)2)2Cp(g) + Al(CH2CHCH2)(N(CH3)2)2(g) + 4/3 Al(N(CH3)2)3* + 5 CH3NCH2(g) + 5/2 H2(g)", "steps": [{"step": "Al(N(CH3)2)2(Cp)* → Al(N(CH3)2)2Cp(g)", "rev-vdW-DF2": [4.31, 4.31, -22.8, -14.8, -9.2], "r²SCAN+rVV10": [4.56, 4.56, -25.4, -16.9, -11.0], "optB88-vdW": [4.4, 4.4, -23.8, -15.6, -9.9], "RPBE": [1.96, 1.96, 2.3, 5.9, 8.4], "log10_prefactor": 23.1}, {"step": "[Al(N(CH3)2)3]2(g) → 2 Al(N(CH3)2)3*", "times": "3/2", "rev-vdW-DF2": [-4.9, 0.0, 4.7, 4.6, 4.3], "r²SCAN+rVV10": [-5.15, 0.0, 4.7, 4.6, 4.5], "optB88-vdW": [-5.0, 0.0, 4.7, 4.6, 4.5], "RPBE": [-2.59, 0.0, -0.3, -1.7, -2.7]}, {"step": "Al(CH2CHCH2)(N(CH3)2)2* → Al(CH2CHCH2)(N(CH3)2)2(g)", "rev-vdW-DF2": [4.01, 4.01, -19.7, -12.4, -7.2], "r²SCAN+rVV10": [4.33, 4.33, -23.1, -15.2, -9.6], "optB88-vdW": [4.1, 4.1, -20.6, -13.1, -7.8], "RPBE": [1.93, 1.93, 2.5, 6.0, 8.4], "log10_prefactor": 22.9}, {"step": "Al(N(CH3)2)3* → Al(N(CH3)2)2* + N(CH3)2*", "times": "5/3", "values": "as above"}, {"step": "Al(N(CH3)2)2* → Al(N(CH3)2)* + N(CH3)2*", "times": "5/3", "rev-vdW-DF2": [-0.15, 0.84, 5.0, 6.5, 7.5], "r²SCAN+rVV10": [-0.14, 0.98, 3.5, 5.2, 6.5], "optB88-vdW": [-0.14, 0.84, 5.0, 6.5, 7.5], "RPBE": [-0.14, 0.95, 3.8, 5.5, 6.7], "bonds_at_the_saddle": "Al–N 2.85 Å", "log10_prefactor": 13.9}, {"step": "Al(N(CH3)2)* → Al* + N(CH3)2*", "times": "5/3", "rev-vdW-DF2": [-0.43, 0.8, 5.4, 6.8, 7.8], "r²SCAN+rVV10": [-0.45, 0.95, 3.7, 5.4, 6.7], "optB88-vdW": [-0.45, 0.78, 5.6, 7.0, 7.9], "RPBE": [-0.48, 0.76, 5.7, 7.1, 8.0], "bonds_at_the_saddle": "Al–N 2.94 Å", "log10_prefactor": 13.8}, {"step": "N(CH3)2* → CH3NCH2* + H*", "times": "5", "rev-vdW-DF2": [-0.5, 0.85, 5.6, 7.0, 7.9], "r²SCAN+rVV10": [-0.53, 0.9, 5.0, 6.5, 7.5], "optB88-vdW": [-0.57, 0.83, 5.8, 7.1, 8.1], "RPBE": [-0.38, 0.82, 5.9, 7.2, 8.1], "bonds_at_the_saddle": "C–H 1.85 Å", "log10_prefactor": 14.4}, {"step": "CH3NCH2* → CH3NCH2(g)", "times": "5", "rev-vdW-DF2": [2.7, 2.7, -10.0, -5.2, -1.8], "r²SCAN+rVV10": [2.91, 2.91, -12.3, -7.0, -3.4], "optB88-vdW": [2.77, 2.77, -10.8, -5.8, -2.3], "RPBE": [1.84, 1.84, -0.9, 2.4, 4.7], "log10_prefactor": 18.6}, {"step": "2 H* → H2*", "times": "5/2", "rev-vdW-DF2": [1.0, 1.2, 0.7, 2.9, 4.5], "r²SCAN+rVV10": [1.13, 1.35, -0.9, 1.6, 3.4], "optB88-vdW": [1.07, 1.28, -0.2, 2.2, 3.9], "RPBE": [0.84, 1.16, 1.1, 3.3, 4.8], "bonds_at_the_saddle": "H–H 0.83 Å", "log10_prefactor": 13.5}, {"step": "H2* → H2(g)", "times": "5/2", "rev-vdW-DF2": [0.04, 0.04, 11.3, 11.2, 11.1], "r²SCAN+rVV10": [0.03, 0.03, 11.4, 11.3, 11.2], "optB88-vdW": [0.05, 0.05, 11.2, 11.1, 11.0], "RPBE": [0.0, 0.0, 11.7, 11.5, 11.4], "log10_prefactor": 11.5}, {"step": "Ni* → Ni(s)", "times": "5/3", "reaction_energy_eV": {"rev-vdW-DF2": 0.21, "r²SCAN+rVV10": -0.05, "optB88-vdW": 0.28, "RPBE": 0.38}}, {"step": "3/4 Ni(s) + Al* → 1/4 Ni3Al4(s)", "times": "20/9", "reaction_energy_eV": {"rev-vdW-DF2": -0.59, "r²SCAN+rVV10": -0.63, "optB88-vdW": -0.53, "RPBE": -0.58}}, {"step": "Ni3Al4(s) → 3 NiAl(s) + Al*", "times": "5/9", "reaction_energy_eV": {"rev-vdW-DF2": -0.03, "r²SCAN+rVV10": 0.0, "optB88-vdW": -0.02, "RPBE": -0.04}}]}]}, "competing_reactions": {"fastest_steps_of_each_reactant_and_ligand": {"Ni(CH2CHCH2)(Cp)*": [{"step": "Ni(CH2CHCH2)(Cp)* → Ni(Cp)* + CH2CHCH2*", "values": "as above"}, {"step": "Ni(CH2CHCH2)(Cp)* → Ni(CH2CHCH2)* + (Cp)*", "rev-vdW-DF2": [-1.24, 0.18, 10.4, 10.9, 11.2], "r²SCAN+rVV10": [-1.31, 0.18, 10.4, 10.9, 11.2], "optB88-vdW": [-1.22, 0.18, 10.5, 10.9, 11.2], "RPBE": [-1.4, 0.02, 12.1, 12.3, 12.4], "bonds_at_the_saddle": "Ni–C 2.69 Å", "log10_prefactor": 12.5}, {"step": "Ni(CH2CHCH2)(Cp)* → Ni(CH2CHCH)(Cp)* + H*", "rev-vdW-DF2": [-0.39, 0.78, 5.1, 6.4, 7.3], "r²SCAN+rVV10": [-0.42, 0.88, 4.0, 5.5, 6.6], "optB88-vdW": [-0.43, 0.75, 5.4, 6.7, 7.5], "RPBE": [-0.36, 0.68, 6.1, 7.2, 8.0], "bonds_at_the_saddle": "C–H 1.42 Å", "log10_prefactor": 13.3}, {"step": "Ni(CH2CHCH2)(Cp)* → Ni(CH2CHCH2)Cp(g)", "rev-vdW-DF2": [3.69, 3.69, -21.4, -14.4, -9.6], "r²SCAN+rVV10": [3.88, 3.88, -23.5, -16.1, -11.0], "optB88-vdW": [3.78, 3.78, -22.4, -15.2, -10.2], "RPBE": [1.91, 1.91, -2.5, 1.2, 3.7], "log10_prefactor": 18.0}], "Al(N(CH3)2)3*": [{"step": "Al(N(CH3)2)3* → Al(N(CH3)2)2* + N(CH3)2*", "values": "as above"}, {"step": "Al(N(CH3)2)3* → Al(N(CH3)2)3(g)", "rev-vdW-DF2": [3.4, 3.4, -16.4, -10.2, -5.9], "r²SCAN+rVV10": [3.63, 3.63, -18.8, -12.2, -7.6], "optB88-vdW": [3.52, 3.52, -17.6, -11.2, -6.8], "RPBE": [1.72, 1.72, 1.5, 4.6, 6.7], "log10_prefactor": 19.7}], "H2*": [{"step": "H2* → H2(g)", "values": "as above"}, {"step": "H2* → 2 H*", "rev-vdW-DF2": [-1.0, 0.2, 8.2, 8.5, 8.6], "r²SCAN+rVV10": [-1.13, 0.22, 7.9, 8.3, 8.5], "optB88-vdW": [-1.07, 0.22, 8.0, 8.3, 8.5], "RPBE": [-0.84, 0.32, 6.9, 7.4, 7.7], "bonds_at_the_saddle": "H–H 0.83 Å", "log10_prefactor": 10.2}], "CH2CHCH2*": [{"step": "CH2CHCH2* → CH2CHCH* + H*", "rev-vdW-DF2": [-0.01, 1.28, 1.6, 3.7, 5.2], "r²SCAN+rVV10": [0.04, 1.34, 1.0, 3.2, 4.8], "optB88-vdW": [-0.06, 1.29, 1.4, 3.6, 5.1], "RPBE": [0.08, 1.29, 1.5, 3.6, 5.1], "bonds_at_the_saddle": "C–H 1.57 Å", "log10_prefactor": 15.0}], "(Cp)*": [{"step": "(Cp)* → cyclo[CCHCHCHCH]* + H*", "rev-vdW-DF2": [0.23, 1.55, -2.0, 0.6, 2.5], "r²SCAN+rVV10": [0.15, 1.56, -2.1, 0.6, 2.5], "optB88-vdW": [0.21, 1.63, -2.8, 0.0, 1.9], "RPBE": [0.24, 1.66, -3.2, -0.3, 1.7], "bonds_at_the_saddle": "C–H 1.52 Å", "log10_prefactor": 14.3}, {"step": "(Cp)* → CHCHCHCHCH*", "rev-vdW-DF2": [0.13, 1.61, -3.2, -0.3, 1.8], "r²SCAN+rVV10": [0.11, 1.66, -3.7, -0.7, 1.4], "optB88-vdW": [0.05, 1.55, -2.5, 0.3, 2.3], "RPBE": [0.16, 1.61, -3.2, -0.3, 1.8], "bonds_at_the_saddle": "C–C 2.47 Å", "log10_prefactor": 13.9}], "N(CH3)2*": [{"step": "N(CH3)2* → CH3NCH2* + H*", "values": "as above"}]}, "the_precursor_alone": {"about": "One dose and purge of the precursor on the clean face at 400 °C, in rev-vdW-DF2's simulation.", "gases_given_off_less_taken_up_per_nm2": {"H2(g)": 4.8, "Ni(CH2CHCH2)Cp(g)": -4.7, "AlCp(g)": 4.1, "C2H2(g)": 0.69, "CpH(g)": 0.3, "CH3CHCH2(g)": 0.071}, "left_on_each_nm2": {"Ni*": 7.2, "CHCHCH*": 4.0, "C*": 0.68, "Al(Cp)*": 0.27, "CHCHCHCCH*": 0.079}, "one_of_its_routes": "5/2 NiAl(s) + Ni(CH2CHCH2)Cp(g) → 1/2 Ni5Al3(s) + AlCp(g) + Ni* + CHCHCH* + H2(g)", "steps": [{"step": "Ni(CH2CHCH2)Cp(g) → Ni(CH2CHCH2)(Cp)*", "values": "as above"}, {"step": "Ni(CH2CHCH2)(Cp)* → Ni(CH2CHCH2)* + (Cp)*", "values": "as above"}, {"step": "Ni(CH2CHCH2)* → Ni(CH2CHCH)* + H*", "rev-vdW-DF2": [-0.04, 0.85, 5.7, 7.0, 7.9], "r²SCAN+rVV10": [-0.02, 0.91, 5.0, 6.4, 7.4], "optB88-vdW": [-0.12, 0.84, 5.7, 7.0, 7.9], "RPBE": [-0.03, 0.93, 4.8, 6.2, 7.3], "bonds_at_the_saddle": "C–H 1.66 Å", "log10_prefactor": 14.4}, {"step": "Ni(CH2CHCH)* → Ni* + CH2CHCH*", "rev-vdW-DF2": [-0.01, 0.45, 8.5, 9.3, 9.9], "r²SCAN+rVV10": [0.32, 0.66, 6.3, 7.5, 8.3], "optB88-vdW": [-0.15, 0.37, 9.4, 10.0, 10.5], "RPBE": [-0.01, 0.5, 8.0, 8.9, 9.5], "bonds_at_the_saddle": "Ni–C 2.71 Å", "log10_prefactor": 13.3}, {"step": "CH2CHCH* → CHCHCH* + H*", "rev-vdW-DF2": [-0.62, 0.88, 5.4, 6.9, 7.9], "r²SCAN+rVV10": [-0.79, 0.89, 5.3, 6.8, 7.8], "optB88-vdW": [-0.67, 0.88, 5.5, 6.9, 7.9], "RPBE": [-0.6, 0.88, 5.4, 6.9, 7.9], "bonds_at_the_saddle": "C–H 1.64 Å", "log10_prefactor": 14.6}, {"step": "2 H* → H2*", "values": "as above"}, {"step": "H2* → H2(g)", "values": "as above"}, {"step": "5/2 NiAl(s) → 1/2 Ni5Al3(s) + Al*", "reaction_energy_eV": {"rev-vdW-DF2": 0.49, "r²SCAN+rVV10": 0.64, "optB88-vdW": 0.39, "RPBE": 0.51}}, {"step": "Al* + (Cp)* → Al(Cp)*", "values": "as above"}, {"step": "Al(Cp)* → AlCp(g)", "rev-vdW-DF2": [2.57, 2.57, -9.3, -4.5, -1.2], "r²SCAN+rVV10": [2.79, 2.79, -11.6, -6.4, -2.8], "optB88-vdW": [2.61, 2.61, -9.7, -4.8, -1.4], "RPBE": [1.37, 1.37, 3.5, 6.0, 7.8], "log10_prefactor": 18.1}]}, "by_thermodynamics": {"about": "Each reactant's most favourable overall reaction by itself or with the film, whatever its rate, among the calculated solids and this network's gases, by rev-vdW-DF2's free energy at 300 °C.", "Ni(CH2CHCH2)Cp": {"reaction": "3/2 NiAl(s) + Ni(CH2CHCH2)Cp(g) → 1/2 Ni5Al3(s) + 11/2 C(s) + 5/2 CH4(g)", "electronic energy, and free energy at 200, 300 and 400 °C with each gas at 1 bar, in eV": {"rev-vdW-DF2": [-4.69, -5.39, -5.53, -5.65], "r²SCAN+rVV10": [-4.73, -5.43, -5.56, -5.68], "optB88-vdW": [-4.82, -5.52, -5.65, -5.78], "RPBE": [-3.86, -4.56, -4.69, -4.82]}, "agreement": "The functionals agree on the sign at 300 °C, where they differ by up to 0.96 eV, or 18% of its mean size."}, "Al(N(CH3)2)3": {"reaction": "10 NiAl(s) + [Al(N(CH3)2)3]2(g) → 2 Ni5Al3(s) + 6 AlN(s) + 3 C(s) + 9 CH4(g)", "electronic energy, and free energy at 200, 300 and 400 °C with each gas at 1 bar, in eV": {"rev-vdW-DF2": [-14.63, -19.82, -20.74, -21.63], "r²SCAN+rVV10": [-15.45, -20.65, -21.56, -22.46], "optB88-vdW": [-15.64, -20.83, -21.74, -22.64], "RPBE": [-13.9, -19.09, -20.0, -20.9]}, "agreement": "The functionals agree on the sign at 300 °C, where they differ by up to 1.74 eV, or 8% of its mean size."}, "H2": "none"}, "decomposition_in_the_gas": {"method": "Single points in Gaussian bases in our DFT code, on PBE0-D3(BJ) structures, for the single steps that a search with the learned potential OrbMol-v2 found likeliest. Saddles have transition-state theory's rates, and bonds that break without one a ceiling, from rejoining at every collision. The rates are for 10 Pa of the vapour in 100 Pa of N2, and are forward ones alone, so less is lost where the products rejoin. Surfaces, chains and routes of several steps aren't counted, and can be far faster. Against 5 measured rates of silanes' and aluminium alkyls' eliminations at high pressure, the rates were off by a mean factor of 18.1 in ωB97M-V, 19.8 in PBE0-D3(BJ) and 86.0 in r²SCAN-D4. As free-energy barriers, in ωB97M-V, 8 differences between them of over 0.2 eV (0.68 on average) were 29% off, and 100% had the right sign. So ωB97M-V missed our pass mark (tenfold, with differences under 50% off and 85% right in sign). No transition metal's rate was checked, nor the slowing at low pressure. These rates aren't in the simulation.", "Ni(CH2CHCH2)Cp": {"fastest_at_400_°C": "Ni(CH2CHCH2)Cp → NiHCp + CH2CCH2", "doubts": ["Some of these results are doubtful; see the notes after them."], "log10 of a ceiling on the calculated channels' forward rate per second at 200, 300 and 400 °C": {"ωB97M-V": [-7.3, -2.6, 0.7], "PBE0-D3(BJ)": [-8.6, -3.6, -0.2], "r²SCAN-D4": [-12.4, -6.8, -2.9], "ωB97M(2)": [-23.1, -15.6, -10.4], "CCSD(T)": [-15.0, -8.9, -4.7]}, "notes_on_the_results": {"doubts": ["The fastest channel, Ni(CH2CHCH2)Cp → NiHCp + CH2CCH2, needs a change of spin, so its real rate may be lower by many powers of ten.", "ωB97M-V's energy of Ni(CH2CHCH2)Cp → NiHCp + CH2CCH2 is 70 kJ/mol below CCSD(T)'s 337 (both electronic), so the main value is unsure.", "The energy of Ni(CH2CHCH2)Cp → NiHCp + CH2CCH2 by ωB97M(2) lies 97 kJ/mol outside the other functionals' 267 to 313 (all electronic). Either side may be wrong."]}}, "Al(N(CH3)2)3": {"fastest_at_400_°C": "Al(N(CH3)2)3 → AlH(N(CH3)2)2 + CH3NCH2", "doubts": ["These are the rates of the route through single Al(N(CH3)2)3 alone, and neither the vapour's rate nor a ceiling on it: at 300 °C it's mostly oligomers, which may decompose far faster by themselves.", "Some of these results are doubtful; see the notes after them."], "log10 of the calculated channels' forward rate per second at 200, 300 and 400 °C": {"ωB97M-V": [-10.5, -5.0, -1.2], "PBE0-D3(BJ)": [-9.6, -4.3, -0.5], "r²SCAN-D4": [-8.3, -3.2, 0.4], "ωB97M(2)": [-10.5, -5.0, -1.2], "CCSD(T)": [-10.8, -5.3, -1.4]}, "notes_on_the_results": {"doubts": ["The splitting of Al2(N(CH3)2)6 isn't counted as decomposition. In ωB97M-V, under 0.1% of the formula units in 10 Pa are single Al(N(CH3)2)3 at 100 °C, and 16.8% at 400 °C. The total lacks their reactions with each other, and the oligomers' own channels."]}}, "H2": {"fastest_at_400_°C": "H2 → 2 H", "log10 of a ceiling on the calculated channels' forward rate per second at 200, 300 and 400 °C": {"ωB97M-V": [-39.8, -31.6, -25.8], "PBE0-D3(BJ)": [-38.0, -30.1, -24.5], "r²SCAN-D4": [-39.4, -31.3, -25.6], "ωB97M(2)": [-39.8, -31.6, -25.8], "CCSD(T)": [-40.2, -31.9, -26.1]}}}}, "simulated_growth": {"about": "Simulated every 25 °C. Growth is the metal's atoms a nm² in the last cycle, and counts from 0.15. It's unlimited, as in chemical vapour deposition, if it's over 30 or if a dose of the precursor by itself still deposits over a quarter as much after 200 to 1,900 s of it, on the shared steps, which lack any traps or routes that this cycle's add. That deposit may then still be changing, by tenfold or more. What one reactant deposits otherwise is named at about that share, and etching is a net loss of the metal. Such rates assume an endless supply of gas. Self-limited growth needn't be saturated, since the cycle may clear the residues that stop a reactant by itself. A window is where growth is self-limited, the metal's share of the deposit is within 9 at.% of the film's, the precursor doesn't go on depositing with its residues, and no foreign solid is named. One is named only if it's favoured at the end of every dose (in unlimited growth, of the precursor's), among the elements and the incomplete set of compounds, nearly all binary, that were calculated. The face also has to hold over one atom a nm² of each of its foreign elements, even if only in whole ligands, so a solid may be favoured within a window too. Of several, the one that gains most for each of its atoms is named, though another may be more stable. Where the cycles swing, and no solid passes that test in all of them, one that passes it in over half of them is named. Wherever growth passed those tests as self-limited, up to five cycles were also run with the precursor's dose 100 times as long, and likewise with that of any co-reactant with Al or Zn. The precursor's part of a deposit is its metal, and that co-reactant's is all the rest. Unless that part was then under 4.5 atoms a nm², or under 7.5 times the usual growth, whole runs followed with the dose 10 and 100 times as long, and one that swings gives its mean. A rise from one length to the next is steep if each usual dose's length adds over 0.15 atoms a nm², and over a quarter of the usual growth. Growth doesn't count as self-limited where that part passes 45 atoms a nm² (80 for the precursor on a metal, with a co-reactant of Si or B, or with one of Al or Zn where the precursor alone deposits under 0.15) with or after a steep rise, even if it then levels off. Where the hundredfold dose gave under 45, but over 13.5 and over 22.5 times the usual growth, a dose 1,000 times as long was run too, which counts only if its own rise is steep. All those runs start from the clean face, which a longer dose can poison sooner, so a rise can be missed. The amounts are given up to 400 °C, and not for the further runs. All four functionals put every checked deposition from a halide, a carbonyl or RuO4 too far uphill, by about half of its enthalpy's mean size, so a lack of growth, or etching, may be false even where they agree.", "doubt": "Any metal from the precursor by itself grows at this compound face's rates, though it would soon cover the face, so such growth may be false. As the precursor lands, a ligand already lets go of much of its hold on the metal, so its binding includes that, and its first barriers aren't those of the whole molecule. Whether a search finds such a form is partly chance, and can make similar precursors' binding differ by over 2 eV. The precursor's carbon has no sink in the model's main runs, so any that stays shuts the face, and limits the growth by assumption. A lack of deposition by the precursor alone, or a window's upper end, is therefore no sign that it's stable. In the other limit, if its carbon can also become graphite with no barrier, which may be too easy, the precursor alone first goes on depositing at 450 °C in rev-vdW-DF2. Only bare C atoms and chains become graphite, so any other fragments can jam the face, and delay that by over 100 K. At 375 °C in optB88-vdW the cycles don't settle, but swing, and their mean is given. Such swings need the model's uniform layer, and may not be real.", "rev-vdW-DF2": {"outcomes": {"50 °C": "no growth of NiAl", "75 to 150 °C": "no growth of NiAl, with solid C favoured", "175 to 200 °C": "no growth of NiAl, with solid C favoured; the co-reactant by itself, from the clean face, goes on depositing its own metal", "225 to 250 °C": "no growth of NiAl, with solid C favoured", "275 to 300 °C": "self-limited growth, with solid C favoured", "325 to 400 °C": "growth, with solid C favoured; the co-reactant by itself, from the clean face, goes on depositing its own metal", "425 to 500 °C": "the cycles deposit an excess of the co-reactant's metal, off the film's composition, with solid C favoured; a dose converts or removes nearly all of the main solid within reach, so the amounts may depend on that assumed depth; the co-reactant by itself, from the clean face, goes on depositing its own metal", "525 to 575 °C": "the cycles deposit an excess of the co-reactant's metal, off the film's composition, with solid AlN favoured; a dose converts or removes nearly all of the main solid within reach, so the amounts may depend on that assumed depth; the co-reactant by itself, from the clean face, goes on depositing its own metal", "600 °C": "the cycles deposit an excess of the co-reactant's metal, off the film's composition, with solid AlN favoured; a dose converts or removes nearly all of the main solid within reach, so the amounts may depend on that assumed depth; the co-reactant by itself, from the clean face, goes on depositing its own metal; the precursor by itself deposits more if its residues can form Ni3C (which is unstable to its elements at 300 °C, and so stands for an impure film)", "625 °C": "the cycles deposit an excess of the co-reactant's metal, off the film's composition, with solid C favoured; a dose converts or removes nearly all of the main solid within reach, so the amounts may depend on that assumed depth; the co-reactant by itself, from the clean face, goes on depositing its own metal; the precursor by itself deposits more if its residues can form Ni3C (which is unstable to its elements at 300 °C, and so stands for an impure film)", "650 °C": "unlimited growth, off the film's composition, with solid C favoured; a dose converts or removes nearly all of the main solid within reach, so the amounts may depend on that assumed depth; the co-reactant by itself, from the clean face, goes on depositing its own metal; the precursor by itself deposits more if its residues can form Ni3C (which is unstable to its elements at 300 °C, and so stands for an impure film)"}, "°C": [100, 150, 200, 250, 300, 350, 400], "Ni in a cycle": [0, 0, 0.008, 0.074, 0.82, 1.7, 1.6], "Al in a cycle": [0, 0, 0, 0.058, 0.82, 2.0, 1.6], "Ni from the precursor alone, with no sink for its carbon": [0, 0, 0, 0, 0, -0.0083, 0], "Ni from the precursor alone, if its residues can form solids, and its carbon graphite, with no barrier": [0, 0, 0, 0, 0, -0.034, 0.026], "atoms from Al(N(CH3)2)3 alone, in one dose after a long exposure of the clean face": [0, 0.022, 0.99, -0.0051, 0, 3.2, 31], "still_changing_in_the_last_cycle": "50 °C", "C left in broken ligands by its first dose": [9.6, 10, 12, 13, 14, 14, 13], "at_250_°C_where_the_cycles_give_no_growth": {"left_on_each_nm2": {"Ni*": 6.1, "CHCHCH*": 4.6, "Al(N(CH3)2)3*": 1.8}, "most_limiting_step": "Ni(Cp)* → Ni* + (Cp)*, in the dose and purge of Ni(CH2CHCH2)Cp. Its barrier on the bare face is 1.02 eV. Made ten times faster both ways, it raises the growth a few cycles later from 0.074 to 0.12, the most of 14 tried that pile up no residue. Over the last 20 of 200 more cycles the mean growth is 0.12 with that haste, and 0.062 without. It makes a bare adatom, which real growth may not need."}}, "r²SCAN+rVV10": {"outcomes": {"50 °C": "no growth of NiAl", "75 to 250 °C": "no growth of NiAl, with solid C favoured", "275 to 300 °C": "no growth of NiAl, with solid C favoured; the co-reactant by itself, from the clean face, goes on depositing its own metal", "325 to 425 °C": "growth, with solid C favoured; the co-reactant by itself, from the clean face, goes on depositing its own metal", "450 to 550 °C": "the cycles deposit an excess of the co-reactant's metal, off the film's composition, with solid C favoured; a dose converts or removes nearly all of the main solid within reach, so the amounts may depend on that assumed depth; the co-reactant by itself, from the clean face, goes on depositing its own metal", "575 to 625 °C": "the cycles deposit an excess of the co-reactant's metal, off the film's composition, with solid AlN favoured; a dose converts or removes nearly all of the main solid within reach, so the amounts may depend on that assumed depth; the co-reactant by itself, from the clean face, goes on depositing its own metal", "650 °C": "the cycles deposit an excess of the co-reactant's metal, off the film's composition, with solid AlN favoured; a dose converts or removes nearly all of the main solid within reach, so the amounts may depend on that assumed depth; the co-reactant by itself, from the clean face, goes on depositing its own metal; the precursor by itself deposits more if its residues can form Ni3C (which is unstable to its elements at 300 °C, and so stands for an impure film)"}, "°C": [100, 150, 200, 250, 300, 350, 400], "Ni in a cycle": [0, 0, 0, 0.0072, 0.067, 0.72, 1.1], "Al in a cycle": [0, 0, 0, 0.0053, 0.067, 0.75, 1.2], "Ni from the precursor alone, with no sink for its carbon": [0, 0, 0, 0, 0, 0, 0.0055], "Ni from the precursor alone, if its residues can form solids, and its carbon graphite, with no barrier": [0, 0, 0, 0, 0, 0, 0.016], "atoms from Al(N(CH3)2)3 alone, in one dose after a long exposure of the clean face": [0, 0.017, 0.14, 0.13, 1.2, 13, 75], "still_changing_in_the_last_cycle": "75 and 300 °C", "earlier_cycles_that_did_grow_where_the_last_doesn't,_if_ten_or_more": {"300 °C": 20}, "where_the_layer_swings_from_cycle_to_cycle_so_that_the_last_ones'_mean_is_given": "400 °C", "C left in broken ligands by its first dose": [9.6, 10, 11, 13, 14, 14, 14], "at_300_°C_where_the_cycles_give_no_growth": {"left_on_each_nm2": {"CHCHCH*": 4.7, "Al(N(CH3)2)3*": 1.7}, "most_limiting_step": "N(CH3)2* → CH3NCH2* + H*, in the dose and purge of Al(N(CH3)2)3. Its barrier on the bare face is 0.90 eV. Made ten times faster both ways, it raises the growth a few cycles later from 0.066 to 0.12, the most of 15 tried that pile up no residue. Over the last 20 of 200 more cycles the mean growth is 0.13 with that haste, and 0.055 without."}}, "optB88-vdW": {"outcomes": {"50 °C": "no growth of NiAl", "75 to 275 °C": "no growth of NiAl, with solid C favoured", "300 °C": "self-limited growth, off the film's composition, with solid C favoured", "325 to 375 °C": "self-limited growth, with solid C favoured", "400 °C": "self-limited growth, with solid C favoured; a dose converts or removes nearly all of the main solid within reach, so the amounts may depend on that assumed depth", "425 °C": "self-limited growth, with solid C favoured", "450 to 475 °C": "self-limited growth, off the film's composition, with solid C favoured; a dose converts or removes nearly all of the main solid within reach, so the amounts may depend on that assumed depth", "500 °C": "growth, off the film's composition, with solid C favoured; a dose converts or removes nearly all of the main solid within reach, so the amounts may depend on that assumed depth; the deposit rises steeply with a longer dose of Al(N(CH3)2)3, to several layers", "525 to 550 °C": "growth, off the film's composition, with solid C favoured; a dose converts or removes nearly all of the main solid within reach, so the amounts may depend on that assumed depth; the co-reactant by itself, from the clean face, goes on depositing its own metal", "575 °C": "the cycles deposit an excess of the co-reactant's metal, off the film's composition, with solid Al4C3 favoured; a dose converts or removes nearly all of the main solid within reach, so the amounts may depend on that assumed depth; the co-reactant by itself, from the clean face, goes on depositing its own metal", "600 to 625 °C": "the cycles deposit an excess of the co-reactant's metal, off the film's composition, with solid AlN favoured; a dose converts or removes nearly all of the main solid within reach, so the amounts may depend on that assumed depth; the co-reactant by itself, from the clean face, goes on depositing its own metal", "650 °C": "the cycles deposit an excess of the co-reactant's metal, off the film's composition, with solid Al4C3 favoured; a dose converts or removes nearly all of the main solid within reach, so the amounts may depend on that assumed depth; the co-reactant by itself, from the clean face, goes on depositing its own metal; the precursor by itself deposits more if its residues can form Ni3C (which is unstable to its elements at 300 °C, and so stands for an impure film)"}, "°C": [100, 150, 200, 250, 300, 350, 400], "Ni in a cycle": [0, 0, 0, 0.0074, 0.18, 1.6, 0.95], "Al in a cycle": [0, 0, 0, 0, 0.12, 1.6, 0.78], "Ni from the precursor alone, with no sink for its carbon": [-0.0077, 0, 0, 0, 0, -0.0096, 0], "Ni from the precursor alone, if its residues can form solids, and its carbon graphite, with no barrier": [-0.0077, 0, 0, 0, 0, 0.017, 0.061], "atoms a nm² in a cycle with longer doses of Al(N(CH3)2)3": {"400 °C": {"times as long": [1, 10, 100], "Ni": [0.95, 2.8, 3.1], "Al": [0.78, 4.0, 7.8]}}, "still_changing_in_the_last_cycle": "275 °C", "where_the_layer_swings_from_cycle_to_cycle_so_that_the_last_ones'_mean_is_given": "375 and 425 to 475 °C", "C left in broken ligands by its first dose": [6.8, 10, 13, 14, 14, 14, 13], "at_275_°C_where_the_cycles_give_no_growth": {"left_on_each_nm2": {"Ni*": 6.7, "CHCHCH*": 4.8, "Al(N(CH3)2)3*": 1.8}, "most_limiting_step": "Al(N(CH3)2)2* → Al(N(CH3)2)* + N(CH3)2*, in the dose and purge of Al(N(CH3)2)3. Its barrier on the bare face is 0.84 eV. Made ten times faster both ways, it raises the growth a few cycles later from 0.028 to 0.079, the most of 20 tried that pile up no residue. Over the last 20 of 200 more cycles the mean growth is 0.035 with that haste, and 0.019 without."}}, "RPBE": {"outcomes": {"50 to 325 °C": "no growth of NiAl, with solid C favoured", "350 to 400 °C": "growth, off the film's composition, with solid C favoured; the deposit rises steeply with a longer dose of Al(N(CH3)2)3, to several layers", "425 to 450 °C": "the cycles deposit an excess of the co-reactant's metal, off the film's composition, with solid C favoured; a dose converts or removes nearly all of the main solid within reach, so the amounts may depend on that assumed depth", "475 to 625 °C": "the cycles deposit an excess of the co-reactant's metal, off the film's composition, with solid C favoured; a dose converts or removes nearly all of the main solid within reach, so the amounts may depend on that assumed depth; the co-reactant by itself, from the clean face, goes on depositing its own metal", "650 °C": "the cycles deposit an excess of the co-reactant's metal, off the film's composition, with solid C favoured; a dose converts or removes nearly all of the main solid within reach, so the amounts may depend on that assumed depth; the co-reactant by itself, from the clean face, goes on depositing its own metal; the precursor by itself deposits more if its residues can form Ni3C (which is unstable to its elements at 300 °C, and so stands for an impure film)"}, "°C": [100, 150, 200, 250, 300, 350, 400], "Ni in a cycle": [0, 0, 0, 0, 0.015, 0.33, 2.0], "Al in a cycle": [0, 0, 0, 0, 0.015, 0.87, 17], "Ni from the precursor alone, with no sink for its carbon": [0, 0, 0, 0, 0, -0.0076, 0], "Ni from the precursor alone, if its residues can form solids, and its carbon graphite, with no barrier": [0, 0, 0, 0, 0, -0.014, 0.017], "atoms from Al(N(CH3)2)3 alone, in one dose after a long exposure of the clean face": [0, 0.03, 0.025, 0.12, 0.0061, 0.014, 0.019], "atoms a nm² in a cycle with longer doses of Al(N(CH3)2)3": {"350 °C": {"times as long": [1, 10, 100], "Ni": [0.33, 1.1, 1.6], "Al": [0.87, 24, 140]}, "375 °C": {"times as long": [1, 10, 100], "Ni": [0.92, 1.9, 2.2], "Al": [3.2, 84, 220]}, "400 °C": {"times as long": [1, 10, 100], "Ni": [2.0, 2.5, 2.6], "Al": [17, 210, 300]}}, "earlier_cycles_that_did_grow_where_the_last_doesn't,_if_ten_or_more": {"325 °C": 16}, "C left in broken ligands by its first dose": [9.6, 12, 12, 12, 12, 12, 12], "at_325_°C_where_the_cycles_give_no_growth": {"left_on_each_nm2": {"Al*": 4.8, "CHCHCH*": 3.9, "AlH*": 0.14, "CH2*": 0.14}, "most_limiting_step": "Ni(CH2CHCH2)* → Ni* + CH2CHCH2*, in the dose and purge of Ni(CH2CHCH2)Cp. Its barrier on the bare face is 0.78 eV. Made ten times faster both ways, it raises the growth a few cycles later from 0.14 to 0.34, the most of 25 tried that pile up no residue. Over the last 20 of 200 more cycles the mean growth is 0.33 with that haste, and 0.14 without. It makes a bare adatom, which real growth may not need."}}, "rev-vdW-DF2, if every adsorbate crowds every other": {"50 to 100 °C": "no growth of NiAl", "125 to 325 °C": "no growth of NiAl, with solid C favoured", "350 to 425 °C": "no growth of NiAl, with solid C favoured; the co-reactant by itself, from the clean face, goes on depositing its own metal", "450 °C": "growth, off the film's composition, with solid C favoured; the co-reactant by itself, from the clean face, goes on depositing its own metal", "475 °C": "growth, off the film's composition, with solid C favoured; a dose converts or removes nearly all of the main solid within reach, so the amounts may depend on that assumed depth; the co-reactant by itself, from the clean face, goes on depositing its own metal", "500 °C": "growth, off the film's composition, with solid AlN favoured; the co-reactant by itself, from the clean face, goes on depositing its own metal", "525 °C": "unlimited growth, off the film's composition, with solid C favoured; the co-reactant by itself, from the clean face, goes on depositing its own metal; the precursor by itself deposits more if its residues can form Ni3C (which is unstable to its elements at 300 °C, and so stands for an impure film)", "550 °C": "unlimited growth, off the film's composition, with solid C favoured; the co-reactant by itself, from the clean face, goes on depositing its own metal", "575 to 650 °C": "unlimited growth, off the film's composition, with solid C favoured; a dose converts or removes nearly all of the main solid within reach, so the amounts may depend on that assumed depth; the co-reactant by itself, from the clean face, goes on depositing its own metal"}}, "one_simulated_cycle": {"about": "Cycle 100 of rev-vdW-DF2's simulation at 300 °C, on each nm². Only the largest amounts are given.", "doses": [{"dose": "Ni(CH2CHCH2)Cp", "gases_given_off_less_taken_up": {"Ni(CH2CHCH2)Cp(g)": -0.82, "Al(N(CH3)2)3(g)": 0.69, "AlCp(g)": 0.096, "Al(CH2CHCH2)(N(CH3)2)2(g)": 0.056, "CH3NCH2(g)": 0.051, "H2(g)": 0.029}, "left_after_its_purge": {"CHCHCH*": 4.6, "Ni*": 2.7, "Al(N(CH3)2)2(Cp)*": 0.63, "Al(CH2CHCH2)(N(CH3)2)*": 0.43, "Al(CH2CHCH2)(N(CH3)2)2*": 0.34, "Al(N(CH3)2)3*": 0.15}, "change_in_solids": {"NiAl(s)": -0.69}}, {"dose": "Al(N(CH3)2)3", "gases_given_off_less_taken_up": {"CH3NCH2(g)": 4.2, "H2(g)": 2.1, "[Al(N(CH3)2)3]2(g)": -1.6, "Al(CH2CHCH2)(N(CH3)2)2(g)": 0.76, "Al(N(CH3)2)2Cp(g)": 0.72, "Al(N(CH3)2)3(g)": 0.037, "AlH(N(CH3)2)2(g)": 0.033}, "left_after_its_purge": {"CHCHCH*": 4.6, "Al(N(CH3)2)3*": 1.7, "Ni*": 1.2, "Al*": 0.076}, "change_in_solids": {"NiAl(s)": 1.5}}, {"dose": "H2", "gases_given_off_less_taken_up": {"HN(CH3)2(g)": 0.091, "H2(g)": -0.048, "CH3NCH2(g)": 0.0056}, "left_after_its_purge": {"CHCHCH*": 4.6, "Al(N(CH3)2)3*": 1.7, "Ni*": 1.2, "Al*": 0.077, "Al(N(CH3)2)2*": 0.07}, "change_in_solids": {}}]}, "simulated_window_up_to_400_°C": {"rev-vdW-DF2": "none", "r²SCAN+rVV10": "none", "optB88-vdW": "none", "RPBE": "none", "agreement": "No functional has one.", "rev-vdW-DF2, if every adsorbate crowds every other": "none", "self-limited growth, without the window's other conditions": {"rev-vdW-DF2": "275 to 300 °C", "r²SCAN+rVV10": "none", "optB88-vdW": "300 to 400 °C", "RPBE": "none"}}}